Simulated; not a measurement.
{"material": "WSeTe on WTeS", "family": "stacked monolayers of transition-metal dichalcogenides", "design": {"first": "WTeS", "second": "WSeTe"}, "what": "The band offsets of one monolayer on another. The barrier for an electron is the second sheet's conduction edge less the first's, and for a hole the first's valence edge less the second's. Where a sheet's two faces are of different elements, the one named last faces the other sheet. A polar sheet's free structure may be given either way up. No sheet's stability was tested. Structures are Cartesian, in Å.", "method": "Each free sheet is relaxed in r²SCAN+rVV10 within its structure type, after a rough relaxation in PBEsol. Its band edges against the vacuum are HSE06's, with r²SCAN's shift by spin–orbit coupling. A slightly strained common cell, relaxed in r²SCAN+rVV10, adds the dipole that joining makes. It stands for a twisted or incommensurate stack, on which the spacing and binding depend. The sheets' mixing of states and screening of each other are left out, as are excitons, and an alloy is one ordered cell. All is in VASP, without spin polarisation.", "check_against_measurements": {"summary": "Five measured barriers for electrons, all between dichalcogenides of Mo, W or Pt, were missed by 0.07 eV on average, and the difference between two that share a sheet by 0.13 eV, against 0.29 for predicting no change. Three are differences of excitons' energies that neglect their binding, so are probably too small (Baranowski 2017, Catanzaro 2023, Zhao 2024), one is converted from a valence offset (Li 2021, with Goryca 2019's gaps), and the only one from tunnelling spectra was missed by 0.26 eV (Zhang 2025). No polar sheet, no sheet of Zr, Hf or Pd, and no gap or binding energy was checked.", "properties": {"barrier for electrons": {"bar": "missed, with only five measured junctions and four independent changes, where it asks for six of each (their error in a change was 0.13 eV, against 0.29 for predicting none)", "least_change_taken_as_resolved": "0.3 eV"}}, "failed": {"barrier for holes": "an error in a change of 1.12 eV, against a bar of 0.35 and 1.07 for predicting no change, mostly through three doubtful measurements among nine"}}, "first": {"name": "WTeS", "formula": "WTeS", "structure_type": "trigonal prisms, like MoS₂", "edges_against_the_facing_vacuum_eV": {"r2SCAN": {"valence": -5.868, "conduction": -4.512}, "HSE06": {"valence": -6.12, "conduction": -4.383}, "HSE06_with_spin_orbit_shift": {"valence": -6.078, "conduction": -4.428}}, "edges_in_this_cell's_zone": ["0.06 Å⁻¹ from Γ", "K"], "gap_eV": 1.649, "least_direct_gap_eV": 1.746, "vacuum_rise_from_far_to_facing_side_eV": 1.481, "before_relaxing": {"symbols": ["S", "W", "Te"], "cell": [[3.1702, 0.0, 0.0], [-1.5851, 2.745474, 0.0], [0.0, 0.0, 17.635568]], "positions": [[0.0, 1.830316, 7.0], [0.0, 0.0, 8.583144], [0.0, 1.830316, 10.635568]]}, "relaxed": {"symbols": ["S", "W", "Te"], "cell": [[3.349885, 0.0, 0.0], [-1.674943, 2.901086, 0.0], [0.0, 0.0, 17.371237]], "positions": [[-0.0, 1.934057, 7.0], [-0.0, 0.0, 8.476005], [-0.0, 1.934057, 10.371237]]}}, "second": {"name": "WSeTe", "formula": "WTeSe", "structure_type": "trigonal prisms, like MoS₂", "edges_against_the_facing_vacuum_eV": {"r2SCAN": {"valence": -4.731, "conduction": -3.255}, "HSE06": {"valence": -4.903, "conduction": -3.104}, "HSE06_with_spin_orbit_shift": {"valence": -4.648, "conduction": -3.154}}, "edges_in_this_cell's_zone": ["K", "K"], "gap_eV": 1.493, "least_direct_gap_eV": 1.493, "vacuum_rise_from_far_to_facing_side_eV": -0.772, "before_relaxing": {"symbols": ["Se", "W", "Te"], "cell": [[3.3667, 0.0, 0.0], [-1.68335, 2.915648, 0.0], [0.0, 0.0, 17.626594]], "positions": [[-0.0, 1.943765, 7.0], [0.0, 0.0, 8.681272], [-0.0, 1.943765, 10.626594]]}, "relaxed": {"symbols": ["Se", "W", "Te"], "cell": [[3.420132, 0.0, 0.0], [-1.710066, 2.961921, 0.0], [0.0, 0.0, 17.471381]], "positions": [[-0.0, 1.974614, 7.0], [-0.0, 0.0, 8.614194], [-0.0, 1.974614, 10.471381]]}}, "alignment": "type II, with electrons in WTeS and holes in WSeTe, 0.37 eV apart", "barriers_from_first_into_second_eV": {"electron": 1.126, "hole": -1.282}, "stack": {"principal_strains": [[0.0105, 0.0105], [-0.0102, -0.0102]], "spacing_A": 3.619, "rigid_binding_meV_per_A2": 18.21, "rise_of_second_sheet_by_the_dipole_eV": -0.148, "before_relaxing": {"symbols": ["S", "W", "Te", "S", "W", "Te", "S", "W", "Te", "S", "W", "Te", "S", "W", "Te", "S", "W", "Te", "S", "W", "Te", "Se", "W", "Te", "Se", "W", "Te", "Se", "W", "Te", "Se", "W", "Te", "Se", "W", "Te", "Se", "W", "Te", "Se", "W", "Te"], "cell": [[8.956373, 0.0, 0.0], [-4.478186, 7.756446, 0.0], [0.0, 0.0, 24.334618]], "positions": [[3.838446, 0.73871, 10.371237], [5.757669, 1.108064, 8.895232], [3.838446, 0.73871, 7.0], [3.198705, 4.062901, 10.371237], [5.117928, 4.432255, 8.895232], [3.198705, 4.062901, 7.0], [0.639741, 1.846773, 10.371237], [2.558964, 2.216128, 8.895232], [0.639741, 1.846773, 7.0], [2.558965, 7.387092, 10.371237], [0.0, 0.0, 8.895232], [2.558965, 7.387092, 7.0], [1e-06, 5.170965, 10.371237], [1.919223, 5.540319, 8.895232], [1e-06, 5.170965, 7.0], [6.39741, 2.954837, 10.371237], [-0.639741, 3.324191, 8.895232], [6.39741, 2.954837, 7.0], [-3.198704, 6.279028, 10.371237], [-1.279481, 6.648383, 8.895232], [-3.198704, 6.279028, 7.0], [5.427928, 0.908709, 17.334618], [6.70741, 2.386128, 15.720424], [5.427928, 0.908709, 13.863237], [2.868964, 3.124837, 17.334618], [4.148446, 4.602255, 15.720424], [2.868964, 3.124837, 13.863237], [-2.248963, 7.557092, 17.334618], [3.508705, 1.278064, 15.720424], [-2.248963, 7.557092, 13.863237], [0.31, 5.340964, 17.334618], [1.589482, 6.818383, 15.720424], [0.31, 5.340964, 13.863237], [-0.329741, 2.016773, 17.334618], [0.949741, 3.494191, 15.720424], [-0.329741, 2.016773, 13.863237], [3.508705, 6.449028, 17.334618], [0.31, 0.17, 15.720424], [3.508705, 6.449028, 13.863237], [6.067669, 4.2329, 17.334618], [-1.609222, 5.710319, 15.720424], [6.067669, 4.2329, 13.863237]]}, "relaxed": {"symbols": ["S", "W", "Te", "S", "W", "Te", "S", "W", "Te", "S", "W", "Te", "S", "W", "Te", "S", "W", "Te", "S", "W", "Te", "Se", "W", "Te", "Se", "W", "Te", "Se", "W", "Te", "Se", "W", "Te", "Se", "W", "Te", "Se", "W", "Te", "Se", "W", "Te"], "cell": [[8.956373, 0.0, 0.0], [-4.478186, 7.756446, 0.0], [0.0, 0.0, 24.466903]], "positions": [[3.838925, 0.739391, 10.351043], [5.756535, 1.108358, 8.882191], [3.838237, 0.738637, 7.001649], [3.199668, 4.065686, 10.346414], [5.118608, 4.4314, 8.883036], [3.198632, 4.062949, 7.001324], [0.643328, 1.847704, 10.345799], [2.560182, 2.216961, 8.882588], [0.639617, 1.846689, 7.001797], [2.555541, 7.388208, 10.349173], [-0.00013, -0.000315, 8.886227], [2.559222, 7.386894, 7.002041], [-0.002067, 5.169766, 10.339414], [1.918348, 5.540046, 8.882466], [0.00015, 5.170926, 7.0], [6.398169, 2.952187, 10.34984], [-0.639935, 3.324409, 8.882207], [6.397612, 2.954946, 7.001533], [-3.19819, 6.277715, 10.350308], [-1.279096, 6.648486, 8.882844], [-3.198767, 6.279143, 7.002249], [5.427742, 0.908444, 17.466506], [6.706406, 2.386671, 15.840253], [5.429056, 0.909811, 13.963628], [2.869125, 3.124584, 17.466903], [4.147952, 4.601832, 15.839877], [2.86813, 3.120591, 13.967482], [-2.249122, 7.55694, 17.466378], [3.509232, 1.277318, 15.840166], [-2.248063, 7.558916, 13.964787], [0.309414, 5.340938, 17.466865], [1.590559, 6.819448, 15.840652], [0.312293, 5.342124, 13.972971], [-0.329849, 2.016753, 17.466864], [0.949902, 3.493038, 15.840921], [-0.334146, 2.017948, 13.968167], [3.509372, 6.449261, 17.466878], [0.310404, 0.169991, 15.839675], [3.510017, 6.446929, 13.965704], [6.067507, 4.232993, 17.46638], [-1.610221, 5.711263, 15.839781], [6.067078, 4.233918, 13.96555]]}}, "run_times": ["r²SCAN+rVV10 relaxation of a free sheet in VASP, on 10×10 k-points (3 atoms): 247 s on 16 vCPUs (Intel Xeon).", "r²SCAN and HSE06 bands of a free sheet in VASP, on 18×18 k-points, 2 runs (3 atoms): 241 to 421 s each on 16 vCPUs (AMD EPYC, Intel Xeon).", "r²SCAN bands of a free sheet with spin–orbit coupling in VASP, on 36×36 k-points, 2 runs (3 atoms): 333 to 406 s each on 16 vCPUs (AMD EPYC, Intel Xeon).", "r²SCAN+rVV10 relaxation of a free sheet in VASP, on 9×9 k-points (3 atoms): 325 s on 16 vCPUs (Intel Xeon).", "r²SCAN+rVV10 search for the stack's spacing in VASP, on 3×3 k-points (42 atoms): 943 s on 16 vCPUs (AMD EPYC).", "r²SCAN+rVV10 relaxation of the stack in VASP, on 3×3 k-points (42 atoms): 1,271 s on 16 vCPUs (AMD EPYC).", "r²SCAN+rVV10 energy and dipole of the stack in VASP, on 3×3 k-points (42 atoms): 543 s on 16 vCPUs (AMD EPYC).", "r²SCAN+rVV10 energy and dipole of the stack's lower sheet in VASP, on 3×3 k-points (21 atoms): 411 s on 16 vCPUs (AMD EPYC).", "r²SCAN+rVV10 energy and dipole of the stack's upper sheet in VASP, on 3×3 k-points (21 atoms): 363 s on 16 vCPUs (AMD EPYC)."]}